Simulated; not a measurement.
{"formula": "SrGa2O4", "space_group": "P2_1/c", "property": "point defect", "of": {"defect": "Li on Sr's site", "site": ["Sr", "4e", 0.4639, 0.7374, 0.151]}, "method": {"name": "HSE06 supercell at one k-point, with the atoms held where r²SCAN left them after a search in PBEsol, and corrected for its size", "program": "VASP 6.6.1, with our DFT code for the band gap and the permittivities, and pydefect 0.10.1 for the correction", "known_error": "Only two deep acceptors' levels were checked, which were 0.06 and 0.13 eV deeper than measured; it binds localised holes less deeply than our study in r²SCAN, by up to 2 eV in the widest gaps."}, "notes": ["Only the nearest neighbours are listed, so longer bonds may be left out.", "The remaining notes are on the crystal's structure and ground state.", "The gap in r²SCAN is typically 20 to 30% too narrow, by our tests."], "caution": "Some of these results are doubtful; see the notes after them.", "structure": {"cell": {"a": 8.387, "b": 8.99, "c": 10.687, "beta": 93.98}, "sites": [["Sr", "4e", 0.0041, 0.2119, 0.3692], ["Sr", "4e", 0.4639, 0.7374, 0.151], ["Ga", "4e", 0.1777, 0.0559, 0.1402], ["Ga", "4e", 0.2201, 0.5645, 0.3697], ["Ga", "4e", 0.2945, 0.1078, 0.6206], ["Ga", "4e", 0.3043, 0.5948, 0.8901], ["O", "4e", 0.0212, 0.0114, 0.8203], ["O", "4e", 0.1524, 0.2439, 0.076], ["O", "4e", 0.2173, 0.5647, 0.0419], ["O", "4e", 0.2261, 0.7495, 0.2926], ["O", "4e", 0.2594, 0.5859, 0.5395], ["O", "4e", 0.2829, 0.0792, 0.2983], ["O", "4e", 0.3516, 0.0585, 0.7859], ["O", "4e", 0.4903, 0.161, 0.5669]], "relaxed_in": "r²SCAN", "starting_structure": "a calculated one from the Materials Project"}, "values": {"host_band_gap_eV": 4.93, "stable_charges": null, "transition_levels": [{"charges": "+2/0", "above_valence_band_eV": null, "below_conduction_band_eV": null}, {"charges": "0/-1", "above_valence_band_eV": 1.15, "below_conduction_band_eV": 3.78}]}, "ground_state": {"method": "r²SCAN", "program": "our DFT code", "energy_above_hull_meV_per_atom": 0, "magnetic_order": "none"}, "notes_on_the_results": {"notes": ["Charges from +3 to −1 were calculated, in a supercell of 112 atoms whose images lie 12.3 Å apart. There, at one mean-value k-point, away from Γ, VASP relaxed 20 defect structures with PBEsol, and then, with r²SCAN, the best at each charge that the defect held. A relaxation stops, often at its first step in the second functional, once it is predicted to gain under 4 meV more in the first or 8 meV in the second, and that gain is counted. One that runs out of steps may have up to 50 meV left. The size correction (after Kumagai and Oba) uses a static permittivity of 8.4 to 11.0 by axis. Of two sites it is on the one that is lowest at a charge of −1, by 0.25 eV in PBEsol. Its other charges were started only there, and on another site its levels may differ.", "VASP then ran HSE06 on four of the defect's structures and on the perfect cell, with the atoms held. Those are the states that were stable in r²SCAN or might become so, and the hybrid hasn't tested any other charge. The valence-band top is the perfect cell's highest level, moved by r²SCAN's step from its k-point to the true top, and the gap of 4.9 eV is HSE06's by our DFT code.", "The study in r²SCAN has these doubts. The closed shell at a charge of +1 came out unstable beside a stable open one, from whose structure it wasn't started. So a lower form or spin of it may have been missed, and its energy and levels aren't settled. By this method a hole also traps itself in the perfect crystal, by 1.20 eV, so no more than the rest of its depth binds it to the defect. The hybrid ran only on its structures, so a level beside a charge of +1 isn't settled here either.", "As the Fermi level rises through the gap, the defect's charge seems to go from +2 to 0, then −1. (+2/0) isn't settled, and came out 0.74 eV above the valence-band top and 4.19 eV below the conduction-band bottom. It takes more than one electron at once (negative U), and there the charge +1 lies 0.41 eV higher. (0/−1) lies 1.15 eV above the valence-band top and 3.78 eV below the conduction-band bottom.", "Counting from the valence-band top, the study from r²SCAN's energies, in the same gap, has (+2/0) unsettled at 0.43 eV; (0/−1) at 1.70 eV. That study's energy at a charge of 0 isn't plain r²SCAN's, whose self-interaction tends to spread a carrier. The trapped hole's energy is taken from its orbital, as calculated in the same structure without that carrier. Not all of that study's levels are settled.", "At a charge of −1, it has 3 O at 2.01 to 2.05 Å, where Sr had 6 O at 2.46 to 2.78 Å (of which 3 O are now 3.12 to 3.50 Å away), and lies 1.0 Å off the site. At a charge of 0, with one unpaired electron and 91% of the atoms' spin on two O, it has 3 O at 2.04 Å, where Sr had 6 O at 2.46 to 2.78 Å (of which 3 O are now 3.10 to 3.50 Å away), and lies 1.0 Å off the site. At a charge of +2, with one unpaired electron and 92% of the atoms' spin on two O, it has 4 O at 2.05 to 2.62 Å, where Sr had 6 O at 2.46 to 2.78 Å (of which 2 O are now 2.88 to 3.17 Å away), and lies 0.5 Å off the site, and 2 Ga atoms have moved 1.1 to 1.2 Å off their sites, and two O have formed a bond of 1.36 Å.", "At a charge of +2, HSE06 leaves a force of 1.7 eV/Å, net of any in the perfect cell, on an atom, so that state might gain up to some tenths of an eV by relaxing. With self-interaction taken out, the study in r²SCAN traps a hole 1.70 eV from the valence-band top, at a charge of 0. Methods can differ by half an eV or more on such a carrier, even on one structure.", "HSE06 often makes so wide a gap too narrow, by a few tenths of an eV or, in the widest, by over 2 eV, so levels may lie further from one edge or both than is given, and one just inside the true gap may be missed."]}, "run_times": {"this_property": ["Our DFT code, r²SCAN single point (56 atoms, 12 k-points): 14 s on 16 vCPUs (AMD EPYC).", "Our DFT code, HSE06 single point (56 atoms, 8 k-points): 3.0 min on 32 vCPUs (AMD EPYC).", "Our DFT code, r²SCAN single point with band energies (56 atoms, 30 k-points, bands at 4 k-points): 21 s on 16 vCPUs (AMD EPYC).", "Our DFT code, r²SCAN DFPT Γ-point phonons, permittivity and Born charges with their ground state (56 atoms, 12 k-points, further k-points of its own for the field's response): 7.0 min on 16 vCPUs (AMD EPYC).", "pydefect, finite-size charge corrections, 35 runs: 2 to 3 s each on 4 vCPUs, summing to 83 s.", "Its runs, timed or not, include those on the perfect crystal, and the semilocal search for the defect's structures."]}}